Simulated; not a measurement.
{"formula": "Zr2MoB2", "space_group": "P4/mbm", "property": "orbital make-up of the electronic states", "method": {"name": "r²SCAN, with Löwdin's projections of the states", "program": "our DFT code", "known_error": "In our tests on 61 crystals, our DFT code and VASP agreed within 0.05 eV on a centre and 1 point on a share nine times in ten, but another choice of orbitals often changes a share by 10 to 60% of itself, and typically moves a centre by 0.1 eV, or by 0.3 for an early metal's d and 0.7 for a metal's p."}, "notes": ["Our DFT code projects the states on free atoms' orbitals, made orthogonal by Löwdin's method, and our own script averages over energy, so counts and shares are approximate.", "A shell's centre is the mean energy of the middle 80% of its filled states, over all its element's atoms, and its marks are the means around their 10% and 90% points. Its count includes its share of the bonds, so a formally empty shell has one too.", "Energies are from the Fermi level, and states are counted down to −17 eV. A shell may have gaps between its marks, so its centre is a mean and needn't be a level. Weight in a distant band can pull a mark far out, and the centre too.", "Densities of states are of both spins, and are converged to about 5%, except beside narrow peaks and in dips. Those at the Fermi level are averaged over about 0.1 eV, so beside a steep edge they take in its tail.", "The rest of the states lies in shells that aren't named, such as most elements' outer s, or in no orbital, as between the atoms. Most metals' empty p shells aren't projected on, so their neighbours' counts and shares take in part of that weight."], "values": {"filled_shells": {"Zr 4d": {"electrons_per_atom": 2.9, "centre_eV": -2.02, "lower_mark_eV": -5.6, "upper_mark_eV": -0.5}, "Mo 4d": {"electrons_per_atom": 5.2, "centre_eV": -1.54, "lower_mark_eV": -3.7, "upper_mark_eV": -0.4}, "B 2p": {"electrons_per_atom": 2.5, "centre_eV": -2.47, "lower_mark_eV": -5.5, "upper_mark_eV": -0.7}}, "states_at_the_fermi_level_per_eV_per_atom": 0.52, "mean_states_per_eV_per_atom_in_ranges_from_the_fermi_level": {"−1.5 to 0 eV": 0.94, "−0.3 to 0 eV": 0.57, "0 to 0.3 eV": 0.44, "0 to 1.5 eV": 0.29}, "shares_at_the_fermi_level_percent": {"Mo 4d": 42, "Zr 4d": 33, "B 2p": 18, "the rest": 7}, "states_at_the_fermi_level_per_eV_per_atom_of_its_element": {"Zr 4d": 0.43, "Mo 4d": 1.11, "B 2p": 0.23}}, "structure": {"cell": {"a": 6.342, "c": 3.419}, "sites": [["Zr", "4g", 0.1852, 0.6852, 0], ["Mo", "2b", 0, 0, 0.5], ["B", "4h", 0.399, 0.899, 0.5]], "relaxed_in": "r²SCAN", "starting_structure": "a calculated one from the Alexandria database"}, "ground_state": {"method": "r²SCAN", "program": "our DFT code", "energy_above_hull_meV_per_atom": 70, "magnetic_order": "none"}, "notes_on_the_results": {"notes": ["Within 1.5 eV of the Fermi level the density of states, per eV and atom and averaged over about 0.1 eV, is highest (1.29) at −1.35 eV. It stays above half of that from −2.12 to −0.28 eV, which reaches beyond those 1.5 eV. Within 1.5 eV of the Fermi level it is lowest (0.12) at +1.40 eV."]}, "run_times": {"this_property": ["Our DFT code, r²SCAN single point with density of states (10 atoms, 360 k-points, 2,299-point k-mesh for the density of states): 12 s on 16 vCPUs (AMD EPYC)."]}}